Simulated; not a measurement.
{"formula": "YIrSi3", "space_group": "I4mm", "property": "electron–phonon coupling and superconductivity", "method": {"name": "Harmonic phonons and their coupling to the electrons by linear response in r²SCAN, without spin–orbit coupling, and then the isotropic Eliashberg equations, with an assumed μ* of 0.13, the conventional value (arXiv:cond-mat/9604124), which we take at the phonons' root mean square energy", "program": "dft", "known_error": "In our tests on 39 superconductors it gave 0.3 to 5.5 times the measured transition temperature, and typically 1.3 times, on 20 its λ was typically 1.5 times the value inferred from experiment, and a few metals that hardly superconduct, or don't, got transitions of up to 12 K."}, "notes": ["The mesh of phonons stands for a supercell 12 Å wide. The electrons' smearing of 0.4 eV, with which the phonons were calculated, can hide a weak charge-density wave. For the sums over the Fermi surface, the phonons and their coupling were interpolated onto a much denser mesh.", "Spin–orbit coupling is left out, which may matter with Ir.", "Our own script gets the gap at 0 K, which is Δ and not 2Δ, from the isotropic transition by Mitrović's fit, the coherence length from that gap, and the penetration depth from λ and the plasma energy, as means over directions for a crystal without defects."], "caution": "Some of these results are doubtful; see the notes after them.", "structure": {"cell": {"a": 4.173, "c": 9.785}, "sites": [["Y", "2a", 0, 0, 0], ["Ir", "2a", 0, 0, 0.3452], ["Si", "2a", 0, 0, 0.5826], ["Si", "4b", 0, 0.5, 0.2329]], "relaxed_in": "r²SCAN", "starting_structure": "a calculated one from the Materials Project"}, "values": {"electron_phonon_coupling_lambda": 0.41, "lambda_by_the_element_that_moves": {"Y": 0.09, "Ir": 0.09, "Si": 0.23}, "three_lowest_branches_share_of_lambda_percent": 26, "most_strongly_coupled_share_of_the_zone_that_gives_half_of_lambda_percent": 39, "superconducting_temperature_K": 0.41, "superconducting_temperature_at_other_mu_star_K": {"0.10": 0.95, "0.16": 0.14}, "superconducting_temperature_anisotropic_K": 0.47, "superconducting_temperature_by_mcmillans_formula_K": 0.5, "superconducting_temperature_by_allen_and_dynes_formula_K": 0.5, "superconducting_gap_meV": 0.063, "london_penetration_depth_nm": 56, "coherence_length_nm": 1600, "sommerfeld_coefficient_with_phonon_enhancement_mJ_per_K2_per_mol_of_formula_units": 4.0, "states_of_both_spins_at_fermi_level_per_eV_per_atom": 0.24, "plasma_energy_eV": 4.2, "root_mean_square_fermi_speed_1e6_m_per_s": 0.69, "coupling_weighted_logarithmic_mean_phonon_energy_meV": 20, "coupling_weighted_root_mean_square_phonon_energy_meV": 27, "lambda_times_mean_square_phonon_energy_meV2": 300, "phonon_energy_below_which_half_of_lambda_lies_meV": 16, "highest_phonon_energy_meV": 57}, "ground_state": {"method": "r²SCAN", "program": "dft", "energy_above_hull_meV_per_atom": 5, "magnetic_order": "none"}, "notes_on_the_results": {"notes": ["The anisotropic transition temperature is from equations that let the gap vary over the Fermi surface, and follow the density of states away from the Fermi level. At a quarter of that temperature, the middle 90% of the states at the Fermi level have gaps of 0.057 to 0.086 meV, a spread of 41% of their mean. With a transition under 1 K, that spread is unsure, and isn't among the values.", "With an eighth of the points on the mesh for the Fermi surface, λ comes out 2% higher, and the transition within 0.1 K. The full mesh's density of states is within 3% of the converged one. The phonons' own mesh wasn't refined. At q = (0.5, 0, 0.5) in the reciprocal axes of the cell that is given, where a distortion would double the primitive cell, the phonons are merely interpolated, so an instability there could be missed."]}, "run_times": {"this_property": ["r²SCAN single point, 2 runs (5 atoms): 8 s (128 k-points) and 14 s (1,125 k-points) on 4 vCPUs (AMD EPYC).", "r²SCAN relaxation (5 atoms, 512 k-points, 3 steps): 16 s on 4 vCPUs (AMD EPYC).", "r²SCAN DFPT electron–phonon coupling with its ground state, Boltzmann resistivity and Eliashberg equations (5 atoms, 432 k-points, 16-point q-mesh, 8,192-point fine k- and q-mesh): 47 min on 16 vCPUs (AMD EPYC).", "Together these used 13 vCPU-hours."]}}